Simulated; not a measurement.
{"material": "amorphous B₁O₀.₃₃N₀.₇₈ on 4H-SiC", "family": "amorphous insulators on GaN and silicon carbide", "design": {"channel": "4H-SiC", "host": "B", "guest": null, "share": 0.4, "nitrogen": 0.7}, "what": "one cell of amorphous B₁O₀.₃₃N₀.₇₈", "formula": "B71N55O24", "method": "Quenched from the melt with the learned potential PET-MAD, which also gave the vibrations, and relaxed with its cell in r²SCAN (our DFT code). The gap with vibrations is from one snapshot, so its difference from the gap at rest is noisy. A gap is at Γ. It passes over one filled level for every 20 anions, and up to as many empty ones that are spread over fewer than ten atoms. The optical permittivity is from r²SCAN in VASP.", "check_against_measurements": {"summary": "Barriers for holes were compared with 18 photoemission values from three groups, mostly of simple oxides on GaN. A change of insulator within one group's values was 0.63 eV off, against 1.03 eV for predicting no change, but among the metal oxides alone it was hardly better than predicting no change. Barriers for electrons failed the same check (1.6 eV off, no better than no change), and oxynitrides, the interface's own dipole and the other properties are unchecked.", "properties": {"barrier for holes": {"bar": "missed, with an error in a change of 0.63 eV, where 0.5 was allowed and predicting no change gives 1.03", "least_change_taken_as_resolved": "0.65 eV"}}, "failed": {"barrier for electrons": "an error in a change of 1.63 eV, against a bar of 0.50 and 1.60 for predicting no change"}}, "known_limit": "Against 12 measured cases on GaN and SiC, ten of this method's conduction edges were within about 0.8 eV, as often high as low. MgO's was about 3 eV too low, and that of an oxide of Al and Ti 1.5 eV too high. So a change in the barrier for electrons between insulators was no better than predicting none.", "caveats": ["By our own rule, a cell is partly crystallised if its cations' strongest Bragg peak is over half a perfect crystal's. Glassy ones have 0.15 to 0.4 of it, and some lie between.", "The hybrid's gaps of these glasses can miss those of real films by about 2 eV either way. Silica's is 9.9 eV against a measured 8.9 (Afanas'ev and Stesmans, 2000), and MgO's barriers on GaN are 2.3 eV for holes and 0.1 for electrons, against a measured 1.2 and 2.8 (Supardan and colleagues, 2019)."], "quench_ps": 14.4, "partly_crystallised": false, "density_g_cm3": 1.766, "optical_permittivity_zz": 2.895, "gap_ev": {"r2scan": 3.909, "hse06": 4.76, "dielectric_dependent_pbe0": 6.397, "dielectric_dependent_pbe0_with_vibrations": 6.165}, "cations": {"B": {"anions_around": 2.958, "median_bond_angstrom": 1.438}}, "largest_force_left_ev_angstrom": 0.036, "structure_from_learned_potential": {"lattice_angstrom": [[12.205, 0.0, 0.0], [0.0, 12.205, 0.0], [0.0, 0.0, 12.205]], "sites_fractional": [["N", 0.7602, 0.9163, 0.6528], ["N", 0.1907, 0.6344, 0.9489], ["B", 0.3575, 0.333, 0.7108], ["B", 0.5676, 0.9463, 0.8687], ["B", 0.0208, 0.9968, 0.7284], ["B", 0.5414, 0.5582, 0.4059], ["N", 0.7738, 0.8187, 0.3332], ["O", 0.2527, 0.9022, 0.4685], ["B", 0.1681, 0.8733, 0.1685], ["O", 0.283, 0.2503, 0.4661], ["N", 0.679, 0.9766, 0.8452], ["N", 0.4349, 0.8559, 0.5324], ["N", 0.3355, 0.396, 0.2888], ["B", 0.0341, 0.236, 0.0542], ["N", 0.0966, 0.7866, 0.2108], ["B", 0.7427, 0.3557, 0.5937], ["N", 0.607, 0.961, 0.5092], ["N", 0.1328, 0.9797, 0.1299], ["N", 0.2738, 0.8663, 0.1122], ["N", 0.3336, 0.286, 0.1158], ["B", 0.7571, 0.4736, 0.9798], ["N", 0.8209, 0.4943, 0.3123], ["B", 0.6645, 0.5785, 0.059], ["B", 0.0064, 0.7601, 0.1403], ["N", 0.8801, 0.1687, 0.5021], ["B", 0.5204, 0.1691, 0.1823], ["B", 0.9029, 0.0164, 0.8591], ["B", 0.5701, 0.2573, 0.5599], ["B", 0.6599, 0.8954, 0.594], ["B", 0.8197, 0.5157, 0.1938], ["O", 0.5242, 0.6684, 0.3665], ["B", 0.4955, 0.7898, 0.6034], ["B", 0.3728, 0.8018, 0.113], ["O", 0.3387, 0.1916, 0.9361], ["B", 0.1591, 0.8639, 0.6661], ["N", 0.13, 0.3065, 0.0783], ["N", 0.9518, 0.0154, 0.6293], ["B", 0.1823, 0.2991, 0.4587], ["N", 0.2728, 0.8231, 0.6525], ["B", 0.373, 0.2926, 0.5163], ["B", 0.5055, 0.6196, 0.7082], ["B", 0.3436, 0.4857, 0.3717], ["B", 0.0479, 0.3891, 0.0569], ["O", 0.873, 0.9172, 0.8176], ["N", 0.121, 0.3403, 0.5458], ["N", 0.3604, 0.3671, 0.8272], ["B", 0.0345, 0.3101, 0.3394], ["O", 0.8052, 0.3591, 0.6904], ["B", 0.3792, 0.2068, 0.0429], ["B", 0.8644, 0.0927, 0.2316], ["N", 0.6542, 0.1007, 0.0052], ["B", 0.8369, 0.8066, 0.2478], ["N", 0.8179, 0.1167, 0.1274], ["B", 0.8026, 0.8961, 0.4036], ["N", 0.0722, 0.5024, 0.0494], ["O", 0.4963, 0.0157, 0.9239], ["N", 0.8381, 0.9709, 0.4743], ["O", 0.9707, 0.0472, 0.2344], ["O", 0.0825, 0.8777, 0.3832], ["O", 0.1314, 0.6926, 0.3874], ["O", 0.2098, 0.9695, 0.935], ["N", 0.5745, 0.6465, 0.7957], ["N", 0.4775, 0.2565, 0.4816], ["B", 0.7022, 0.1229, 0.1091], ["B", 0.4288, 0.4756, 0.5639], ["N", 0.0068, 0.1245, 0.0552], ["B", 0.1057, 0.7144, 0.9674], ["N", 0.9312, 0.5639, 0.184], ["O", 0.6047, 0.7952, 0.6161], ["B", 0.1754, 0.5264, 0.9982], ["N", 0.5952, 0.1279, 0.3903], ["N", 0.0039, 0.2073, 0.6664], ["N", 0.2235, 0.5156, 0.3661], ["B", 0.8511, 0.9597, 0.596], ["N", 0.0175, 0.6939, 0.0448], ["B", 0.9347, 0.5295, 0.3001], ["O", 0.5154, 0.8627, 0.3502], ["B", 0.5176, 0.8976, 0.4541], ["B", 0.0392, 0.0497, 0.1429], ["B", 0.7422, 0.4578, 0.4011], ["B", 0.9839, 0.1858, 0.7831], ["B", 0.2146, 0.9503, 0.0462], ["B", 0.8679, 0.2842, 0.4467], ["B", 0.8397, 0.0837, 0.4335], ["N", 0.4381, 0.7625, 0.0188], ["O", 0.5992, 0.6523, 0.1113], ["N", 0.9963, 0.0738, 0.8162], ["B", 0.2409, 0.3423, 0.0633], ["O", 0.0958, 0.8569, 0.5737], ["N", 0.7919, 0.0969, 0.3246], ["N", 0.7892, 0.3649, 0.4828], ["B", 0.3403, 0.7653, 0.7262], ["B", 0.1466, 0.9037, 0.8694], ["B", 0.1273, 0.5799, 0.3741], ["N", 0.633, 0.1394, 0.1999], ["B", 0.9435, 0.1298, 0.5956], ["B", 0.1423, 0.8807, 0.4771], ["B", 0.3788, 0.3036, 0.2268], ["N", 0.6621, 0.4667, 0.7666], ["N", 0.8094, 0.4021, 0.8986], ["B", 0.6075, 0.08, 0.4978], ["N", 0.3349, 0.7532, 0.8427], ["B", 0.5061, 0.7139, 0.105], ["O", 0.1031, 0.8113, 0.9135], ["B", 0.8875, 0.1069, 0.0353], ["B", 0.2884, 0.6495, 0.8857], ["B", 0.5066, 0.2077, 0.3773], ["B", 0.5385, 0.0869, 0.9988], ["B", 0.0643, 0.2817, 0.6116], ["N", 0.6224, 0.3499, 0.6093], ["N", 0.505, 0.5214, 0.6477], ["O", 0.024, 0.5333, 0.3674], ["N", 0.5281, 0.8372, 0.8466], ["B", 0.3452, 0.2498, 0.8431], ["N", 0.9321, 0.2926, 0.35], ["N", 0.2579, 0.4414, 0.9933], ["B", 0.7581, 0.8967, 0.7841], ["O", 0.898, 0.7959, 0.1646], ["O", 0.4352, 0.7129, 0.6689], ["N", 0.9531, 0.3246, 0.03], ["N", 0.1465, 0.3178, 0.3404], ["O", 0.3459, 0.5583, 0.8568], ["B", 0.4906, 0.7562, 0.3088], ["N", 0.8376, 0.0705, 0.9375], ["B", 0.6363, 0.5565, 0.8377], ["B", 0.4341, 0.7855, 0.903], ["B", 0.901, 0.3315, 0.9244], ["O", 0.9462, 0.2704, 0.8421], ["B", 0.222, 0.4064, 0.3166], ["N", 0.6387, 0.5037, 0.4094], ["B", 0.3195, 0.8601, 0.5474], ["N", 0.6751, 0.5515, 0.9451], ["O", 0.3422, 0.2185, 0.7325], ["N", 0.7493, 0.5028, 0.0999], ["B", 0.326, 0.4537, 0.8955], ["N", 0.4722, 0.146, 0.0769], ["N", 0.4633, 0.2296, 0.2676], ["B", 0.7225, 0.0498, 0.9252], ["N", 0.429, 0.5123, 0.451], ["B", 0.6133, 0.7598, 0.8168], ["B", 0.7611, 0.4048, 0.7852], ["N", 0.3699, 0.3774, 0.6036], ["O", 0.7199, 0.7853, 0.8056], ["N", 0.4438, 0.7526, 0.1992], ["N", 0.1134, 0.924, 0.7536], ["O", 0.6138, 0.1531, 0.5826], ["B", 0.0021, 0.585, 0.0919], ["B", 0.5933, 0.4452, 0.6734], ["B", 0.1, 0.7814, 0.3289], ["B", 0.676, 0.1204, 0.3061]]}, "structure_after_r2scan": {"lattice_angstrom": [[12.127, -0.045, -0.297], [-0.045, 12.119, 0.3], [-0.297, 0.3, 12.314]], "sites_fractional": [["N", 0.7502, 0.92, 0.6636], ["N", 0.1829, 0.6379, 0.9434], ["B", 0.3562, 0.3336, 0.6935], ["B", 0.5604, 0.9435, 0.874], ["B", 0.0163, 0.9991, 0.7424], ["B", 0.5466, 0.5646, 0.4007], ["N", 0.7891, 0.8145, 0.3482], ["O", 0.2417, 0.9208, 0.4624], ["B", 0.1838, 0.8697, 0.1801], ["O", 0.2956, 0.2425, 0.4534], ["N", 0.6714, 0.9748, 0.8516], ["N", 0.4269, 0.8656, 0.5243], ["N", 0.3324, 0.3974, 0.2724], ["B", 0.0351, 0.2272, 0.0533], ["N", 0.1156, 0.7815, 0.2266], ["B", 0.7472, 0.3671, 0.5949], ["N", 0.6001, 0.9714, 0.513], ["N", 0.1431, 0.9779, 0.1423], ["N", 0.2835, 0.8666, 0.1194], ["N", 0.3383, 0.2914, 0.1017], ["B", 0.7536, 0.467, 0.9787], ["N", 0.8222, 0.4949, 0.3088], ["B", 0.6609, 0.5669, 0.0566], ["B", 0.0239, 0.7426, 0.1632], ["N", 0.8766, 0.1695, 0.5067], ["B", 0.5257, 0.1739, 0.1767], ["B", 0.8977, 0.0146, 0.869], ["B", 0.5795, 0.2694, 0.5503], ["B", 0.6506, 0.9006, 0.5993], ["B", 0.8259, 0.4994, 0.1902], ["O", 0.5351, 0.6821, 0.3788], ["B", 0.4852, 0.7954, 0.5989], ["B", 0.3811, 0.8009, 0.114], ["O", 0.3399, 0.1987, 0.927], ["B", 0.1614, 0.8892, 0.6708], ["N", 0.1316, 0.3007, 0.0677], ["N", 0.9417, 0.0186, 0.6462], ["B", 0.1901, 0.2816, 0.449], ["N", 0.2736, 0.8498, 0.6521], ["B", 0.3836, 0.2944, 0.5012], ["B", 0.4935, 0.6221, 0.7029], ["B", 0.3443, 0.4848, 0.3561], ["B", 0.0454, 0.3813, 0.0462], ["O", 0.8652, 0.9151, 0.8311], ["N", 0.1319, 0.3035, 0.539], ["N", 0.3454, 0.3725, 0.8046], ["B", 0.0322, 0.3102, 0.3396], ["O", 0.8096, 0.3771, 0.6925], ["B", 0.382, 0.2118, 0.0338], ["B", 0.8705, 0.0811, 0.2367], ["N", 0.6521, 0.0952, 0.0079], ["B", 0.8559, 0.7776, 0.279], ["N", 0.8199, 0.1028, 0.1317], ["B", 0.8099, 0.8928, 0.4164], ["N", 0.0659, 0.4954, 0.0302], ["O", 0.4905, 0.0098, 0.93], ["N", 0.8361, 0.9694, 0.4877], ["O", 0.9782, 0.0361, 0.2424], ["O", 0.069, 0.8647, 0.392], ["O", 0.1465, 0.6864, 0.4057], ["O", 0.2108, 0.9763, 0.9454], ["N", 0.5596, 0.6451, 0.7954], ["N", 0.4893, 0.2686, 0.4666], ["B", 0.7038, 0.1163, 0.1109], ["B", 0.4283, 0.4805, 0.5491], ["N", 0.0072, 0.1149, 0.0617], ["B", 0.1059, 0.7172, 0.9798], ["N", 0.9445, 0.5257, 0.1807], ["O", 0.5949, 0.7984, 0.6177], ["B", 0.1666, 0.5236, 0.9802], ["N", 0.6086, 0.1392, 0.3874], ["N", 0.9987, 0.2097, 0.6758], ["N", 0.2235, 0.5098, 0.3538], ["B", 0.8428, 0.9605, 0.6095], ["N", 0.0309, 0.6861, 0.0655], ["B", 0.9404, 0.5172, 0.2995], ["O", 0.5139, 0.875, 0.3492], ["B", 0.5124, 0.9096, 0.4511], ["B", 0.0452, 0.0419, 0.1526], ["B", 0.7453, 0.4623, 0.398], ["B", 0.9799, 0.1855, 0.792], ["B", 0.2186, 0.953, 0.0557], ["B", 0.8672, 0.2874, 0.4518], ["B", 0.8425, 0.0822, 0.4394], ["N", 0.4335, 0.7567, 0.0197], ["O", 0.5984, 0.6386, 0.1094], ["N", 0.9928, 0.0719, 0.8284], ["B", 0.2399, 0.3409, 0.0457], ["O", 0.093, 0.8925, 0.5784], ["N", 0.8007, 0.0923, 0.3265], ["N", 0.7935, 0.3703, 0.4863], ["B", 0.3374, 0.7788, 0.7235], ["B", 0.1469, 0.909, 0.8813], ["B", 0.1335, 0.5765, 0.3777], ["N", 0.6382, 0.1406, 0.198], ["B", 0.9363, 0.132, 0.6062], ["B", 0.1323, 0.896, 0.4788], ["B", 0.3816, 0.3086, 0.2135], ["N", 0.661, 0.4755, 0.7611], ["N", 0.807, 0.4029, 0.8982], ["B", 0.615, 0.0906, 0.4968], ["N", 0.3256, 0.7581, 0.8382], ["B", 0.5102, 0.708, 0.1056], ["O", 0.0986, 0.8214, 0.9352], ["B", 0.8866, 0.0992, 0.0414], ["B", 0.2706, 0.6544, 0.8708], ["B", 0.5188, 0.2185, 0.3676], ["B", 0.5354, 0.0833, 0.0005], ["B", 0.0698, 0.2672, 0.613], ["N", 0.6265, 0.3622, 0.6045], ["N", 0.4995, 0.5296, 0.6374], ["O", 0.025, 0.5408, 0.3721], ["N", 0.5184, 0.836, 0.8476], ["B", 0.3442, 0.2544, 0.8304], ["N", 0.9306, 0.298, 0.3579], ["N", 0.2477, 0.4384, 0.9676], ["B", 0.7491, 0.8963, 0.7939], ["O", 0.9168, 0.7459, 0.2062], ["O", 0.4218, 0.719, 0.6648], ["N", 0.9489, 0.3139, 0.0315], ["N", 0.1455, 0.3117, 0.3348], ["O", 0.3104, 0.5643, 0.8229], ["B", 0.501, 0.7663, 0.3108], ["N", 0.8339, 0.0688, 0.9426], ["B", 0.6276, 0.5549, 0.8352], ["B", 0.425, 0.7845, 0.9041], ["B", 0.8958, 0.3264, 0.9255], ["O", 0.9392, 0.2685, 0.8452], ["B", 0.2203, 0.4017, 0.3049], ["N", 0.6419, 0.5071, 0.404], ["B", 0.3133, 0.8795, 0.5426], ["N", 0.6645, 0.5411, 0.944], ["O", 0.3511, 0.218, 0.7244], ["N", 0.7506, 0.4917, 0.097], ["B", 0.3048, 0.4569, 0.8669], ["N", 0.4733, 0.147, 0.0732], ["N", 0.4717, 0.2376, 0.2563], ["B", 0.7176, 0.0464, 0.93], ["N", 0.4308, 0.5144, 0.4352], ["B", 0.601, 0.7579, 0.8186], ["B", 0.7613, 0.4149, 0.7836], ["N", 0.3742, 0.3765, 0.5858], ["O", 0.7093, 0.7828, 0.814], ["N", 0.46, 0.7553, 0.1988], ["N", 0.1138, 0.9289, 0.7642], ["O", 0.6245, 0.1647, 0.5779], ["B", 0.0077, 0.5698, 0.0923], ["B", 0.593, 0.455, 0.6653], ["B", 0.1101, 0.7756, 0.3441], ["B", 0.6849, 0.1233, 0.3051]]}, "run_times": ["r²SCAN and HSE06 on the channel's crystal in our DFT code (8 atoms): 8 s on 16 vCPUs (Intel Xeon).", "melt, quench and vibrations of the glass with PET-MAD, 6 runs (150 atoms): 3,141 to 7,347 s each on 4 vCPUs (AMD EPYC).", "r²SCAN relaxation of the glass in our DFT code, 6 runs (150 atoms): 185 to 853 s each on 16 vCPUs (AMD EPYC, Intel Xeon).", "levels of the glass in our DFT code, once with HSE06 and twice with dielectric-dependent PBE0, 6 runs (150 atoms): 237 to 1,122 s each on 16 vCPUs (AMD EPYC, Intel Xeon).", "melt and quench of the insulator on the channel with PET-MAD, 10 runs (320 atoms): 1,036 to 2,466 s each on 16 vCPUs (AMD EPYC).", "r²SCAN relaxation of the stack in our DFT code, 10 runs (416 atoms): 170 to 564 s each on 16 vCPUs (AMD EPYC, Intel Xeon)."]}